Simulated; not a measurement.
{"subject": "Diffusion of one S adatom on Rh(100)", "series": ["Adatoms on Rh(100), in which the adatom changes", "S adatoms on metals' fcc (100) faces, in which the substrate's metal changes"], "substrate": "The cell has Rh₈₀ and one adatom, in 10.71 × 10.71 Å at 90°, and is 23.1 Å high. It was cut from the fcc crystal (a = 3.788 Å in r²SCAN+rVV10), with close-packed rows along x, and its lowest 32 atoms are held. The clean slab was relaxed in each semilocal method, also from one random shake, which found nothing lower by over 0.02 eV. No other reconstruction was tried, whatever the real face does.", "method": {"r²SCAN+rVV10": "Plane-wave PAW in the DFT code, with a cutoff of 450 eV (the middle of a smooth one), 3 × 3 k-points centred on Γ, Gaussian smearing of 0.15 eV extrapolated to zero, and a dipole correction. Sites and saddles were run without spin, unless a test of each found a lower magnetic state. Each site and saddle is converged to 0.03 eV/Å on DFT's own forces, and each saddle's DFT curvature along its path is negative or nearly zero, unless a doubt says otherwise. Forces had an SCF tolerance of 1e-6 eV an atom, which is looser than the default. Each energy had the default, and the program's search for lower electronic states.", "PBEsol": "Converged in the same way at its own lattice constant (-0.2%), with a cutoff of 420 eV. Its points began at r²SCAN+rVV10's, and it had no search of its own for other sites or paths.", "RPBE": "Converged in the same way at its own lattice constant (+1.7%), with a cutoff of 420 eV. Its points began at r²SCAN+rVV10's, and it had no search of its own for other sites or paths.", "search": "The learned potential PET-MAD-S v1.6.0, corrected to this case's 7 r²SCAN+rVV10 points, proposed the structures. From 5 unlike places it found 1 site and traced 1 path between sites. Exchange with the surface's atoms isn't covered. Every energy here is DFT's, but which sites a saddle joins, and the stability of each point in other directions, rest on that corrected potential.", "left_out": "The energies have no zero-point or thermal part, and no spin–orbit coupling. The cell is neutral, and the surface has no defects but those named."}, "known_errors": ["Against 87 measured barriers on flat faces, mostly of metals, r²SCAN+rVV10's median error is 26% (0.08 eV), more often too high than too low, which misses our mark of 20%. Between cases that share an adatom or a substrate and differ by over 0.1 eV, it has the right order in 169 of 186 pairs, with a mean error of 47% of the mean difference. The measurements have errors too, and those of different laboratories sometimes differ severalfold. On the 67 that all three have, the median errors are 25% in r²SCAN+rVV10, 26% in PBEsol and 19% in RPBE.", "Against 26 measured adsorption energies of metal atoms, nearly all on metals, r²SCAN+rVV10's median error is 26% (0.53 eV; always guessing the measured median gives 15%), and it binds too strongly in 21. That misses our mark of 10%.", "A harder search from other starts, begun on another potential, was made for 24 random cases of this sort. It changed none of 31 barriers by over 0.03 eV, and 2 more had a value in only one of the searches. Rearranged structures are only met by chance, and it met one over 0.1 eV below the usual search's lowest in 1 of those cases. In one its lowest site was 1.6 eV (20%) higher.", "In 15 random cases on flat metals, two more layers with a finer k-mesh and more vacuum changed barriers by a mean of 0.01 eV (2% of their mean size) and at most 0.03 eV, and adsorption energies by a mean of 0.04 eV (1% or less of their mean size) and at most 0.14 eV. In 1 case the larger cell gave no barrier. In one more the two cells' lowest sites were unlike structures, 2.8 eV apart.", "In 11 random cases on flat metals, a wider cell changed barriers by a mean of 0.01 eV (3% of their mean size) and at most 0.07 eV, and adsorption energies by a mean of 0.04 eV (1% of their mean size) and at most 0.11 eV. In one more the two cells' lowest sites were unlike structures, 1.1 eV apart."], "meanings": "An adsorption energy is from the clean slab and the free atom, and is negative where the atom binds. A barrier for hopping is the highest saddle on the lowest route that was found from the adatom's lowest site to a copy of it, less that site's energy. A structure counts as rearranged, and not as a site, if an atom of the slab has left its place, or if the adatom lies over 2 Å below where it would touch the slab from above (by covalent radii).", "doubts": ["Some of these results are doubtful; see the notes after them."], "energies_eV": {"barrier for hopping, in the easiest direction": {"r²SCAN+rVV10": 1.155, "PBEsol": 1.234, "RPBE": 1.012}, "adsorption energy": {"r²SCAN+rVV10": -6.383, "PBEsol": -6.672, "RPBE": -5.519}}, "agreement_between_methods": ["The barrier for hopping spans 0.222 eV among these 3 methods, or 20% of their mean size.", "The adsorption energy spans 1.153 eV among these 3 methods, or 19% of their mean size.", "They agree on the sign of each energy that more than one of them gives."], "rates_per_second": {"about": "At 25, 100, 250 and 400 °C, for crossing one copy of that saddle from the site that its barrier counts from, by transition-state theory with no tunnelling or recrossing. Every method takes r²SCAN+rVV10's prefactors, which treat the adatom alone, on a held slab, as a quantum harmonic oscillator. The prefactors haven't been checked against measurements, and an error of 0.1 eV in a barrier changes a rate 49-fold at 25 °C and 5.6-fold at 400 °C.", "hopping, in the easiest direction": {"prefactor": "4.6e12, 4.6e12, 4.6e12, 4.6e12 (from vibrations of 7.1, 7.1 and 8.4 THz at the site, and 8.7 and 10.5 THz across the saddle)", "r²SCAN+rVV10": "1.4e-7, 1.2e-3, 3.4e1, 1.0e4", "PBEsol": "6.3e-9, 9.9e-5, 6.0e0, 2.7e3", "RPBE": "3.6e-5, 9.8e-2, 8.2e2, 1.2e5", "fastest_over_slowest": "5.7e3, 1.0e3, 1.4e2, 46"}}, "routes_in_r²SCAN+rVV10": {"barrier for hopping, in the easiest direction": "Routes of this height span the whole plane. On the corrected potential one of them has 1 move, of 2.7 Å, and advances by (0.0, 2.7) Å."}, "sites_and_saddles_in_r²SCAN+rVV10": {"lowest site": {"place": "a fourfold hollow", "nearest_neighbours_A": "4 Rh at 2.32", "height_over_the_clean_slab's_outermost_atom_A": 1.36, "most_displaced_atom_of_the_slab": "Rh, by 0.07 Å", "adatom's_Bader_charge_e": -0.37, "adatom's_Hirshfeld_moment_muB": 0.0, "change_in_the_work_function_eV": 0.04, "atoms_around_the_adatom_A": "S 0.00 0.00 0.00; Rh -1.36 1.36 -1.30; Rh -1.36 -1.36 -1.30; Rh 1.36 1.36 -1.30; Rh 1.36 -1.36 -1.30; Rh 0.00 0.00 -3.18; Rh 0.00 -2.68 -3.17; Rh -2.68 0.00 -3.17; Rh 0.00 2.68 -3.17; Rh 2.68 0.00 -3.17"}, "saddle of the hop": {"energy_over_the_lowest_site_eV": 1.155, "place": "a bridge", "nearest_neighbours_A": "2 Rh at 2.18", "height_over_the_clean_slab's_outermost_atom_A": 1.73, "most_displaced_atom_of_the_slab": "Rh, by 0.13 Å", "adatom's_Bader_charge_e": -0.31, "adatom's_Hirshfeld_moment_muB": 0.0, "change_in_the_work_function_eV": 0.06, "adatom's_rough_share_of_the_motion_along_the_path": 0.98, "atoms_around_the_adatom_A": "S 0.00 0.00 0.00; Rh 1.43 0.00 -1.64; Rh -1.43 0.00 -1.64; Rh -1.35 -2.70 -1.73; Rh -1.35 2.70 -1.73; Rh 1.35 2.70 -1.73; Rh 1.35 -2.70 -1.73; Rh 0.00 1.35 -3.53; Rh 0.00 -1.35 -3.53"}}, "clean_surface": {"work_function_eV": {"r²SCAN+rVV10": 5.21, "PBEsol": 5.24, "RPBE": 4.9}, "top_layer's_d_band_centre_from_the_Fermi_level_eV": {"r²SCAN+rVV10": {"Rh": -1.83}}}, "free_atom": {"moment_muB": {"r²SCAN+rVV10": 2.0, "PBEsol": 2.0, "RPBE": 2.0}}, "notes_on_the_results": {"doubts": ["For the lowest site, saddle of the hop and clean slab, the program warned in r²SCAN+rVV10 that it couldn't rule out a lower magnetic state."]}, "run_times": ["r²SCAN+rVV10 relaxation of a bulk metal in the DFT code (1 atoms): 9 s on 8 vCPUs (AMD EPYC).", "r²SCAN+rVV10 relaxation of a clean slab (80 atoms): 1,579 s on 16 vCPUs (AMD EPYC).", "search for sites and paths on the learned potential PET-MAD-S v1.6.0 (81 atoms): 142 s on 8 vCPUs (AMD EPYC).", "r²SCAN+rVV10 single points that steer the search in the DFT code (81 atoms): 14 s on one H100.", "search for sites and paths on the learned potential PET-MAD-S v1.6.0, corrected to the DFT points so far, 2 runs (81 atoms): 136 to 207 s each on 8 vCPUs (AMD EPYC).", "r²SCAN+rVV10 points that settle a minimum, and its search for lower states, in the DFT code (81 atoms): 136 s on one H100.", "r²SCAN+rVV10 points that settle a saddle, and its search for lower states, in the DFT code (81 atoms): 161 s on one H100.", "r²SCAN+rVV10 single point of a clean slab, with the search for lower states, in the DFT code (80 atoms): 1,683 s on 16 vCPUs (AMD EPYC).", "r²SCAN+rVV10 states of a free atom in the DFT code (1 atoms): 236 s on 8 vCPUs (AMD EPYC).", "r²SCAN+rVV10 single points for the adatom's vibrations in the DFT code, 2 runs (81 atoms): 22 to 28 s each on one H100.", "PBEsol relaxation of a bulk metal in the DFT code (1 atoms): 8 s on 8 vCPUs (AMD EPYC).", "PBEsol relaxation of a clean slab, 2 runs (80 atoms): 23 to 301 s each on 16 vCPUs (AMD EPYC).", "PBEsol single point of a clean slab, with the search for lower states, in the DFT code (80 atoms): 259 s on 16 vCPUs (AMD EPYC).", "PBEsol states of a free atom in the DFT code (1 atoms): 37 s on 8 vCPUs (AMD EPYC).", "PBEsol points that settle a minimum, and its search for lower states, in the DFT code (81 atoms): 29 s on one H100.", "PBEsol points that settle a saddle, and its search for lower states, in the DFT code (81 atoms): 34 s on one H100.", "RPBE relaxation of a bulk metal in the DFT code (1 atoms): 8 s on 8 vCPUs (AMD EPYC).", "RPBE relaxation of a clean slab, 2 runs (80 atoms): 21 to 274 s each on 16 vCPUs (AMD EPYC).", "RPBE single point of a clean slab, with the search for lower states, in the DFT code (80 atoms): 300 s on 16 vCPUs (AMD EPYC).", "RPBE states of a free atom in the DFT code (1 atoms): 31 s on 8 vCPUs (AMD EPYC).", "RPBE points that settle a minimum, and its search for lower states, in the DFT code (81 atoms): 32 s on one H100.", "RPBE points that settle a saddle, and its search for lower states, in the DFT code (81 atoms): 39 s on one H100."]}